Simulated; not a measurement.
{"formula": "CaHfF6", "space_group": "Fm-3m", "property": "elastic stiffness", "method": {"name": "r²SCAN, from the stresses under strains of about 1% with the atoms relaxed, at 0 K", "program": "dft", "known_error": "In our tests of r²SCAN on semiconductors and insulators without moments, the bulk modulus was typically 6% from the measured one (167 crystals), and the shear modulus 4%, mostly too high (57)."}, "notes": ["The constants are the independent ones, in Voigt's notation.", "The first three moduli are a polycrystal's, as Hill's means of Reuss's and Voigt's bounds, and they give the sound speeds and the Debye temperature. The hydrostatic bulk modulus is a single crystal's, in the limit of zero pressure. The minimum conductivity is Cahill's estimate of what vibrations alone would carry in the same solid fully disordered, at high temperature, and isn't the crystal's.", "An elastically stable crystal can still have unstable vibrations.", "The values leave out spin–orbit coupling.", "The remaining notes are on the crystal's structure and ground state.", "The gap of a halide in r²SCAN is typically 25 to 35% too narrow, by our tests."], "caution": "Some of these results are doubtful; see the notes after them.", "structure": {"cell": {"a": 8.506}, "sites": [["Ca", "4a", 0, 0, 0], ["Hf", "4b", 0.5, 0.5, 0.5], ["F", "24e", 0.2646, 0, 0]], "relaxed_in": "r²SCAN", "starting_structure": "a calculated one, made by putting other elements into a structure from the Materials Project or the Crystallography Open Database and relaxing it with the learned potential PET-OMat"}, "values": {"bulk_modulus_GPa": 62.1, "shear_modulus_GPa": 24.7, "young_modulus_GPa": 65.5, "poisson_ratio": 0.32, "elastically_stable": true, "elastic_constants_GPa": {"C11": 164, "C12": 11.0, "C44": 8.7}, "density_g_per_cm3": 3.59, "hydrostatic_bulk_modulus_GPa": 62.1, "bulk_modulus_bounds_GPa": [62.1, 62.1], "shear_modulus_bounds_GPa": [13.6, 35.9], "universal_anisotropy_index": 8.2, "bulk_over_shear_modulus": 2.51, "young_moduli_along_x_y_z_GPa": [163, 163, 163], "linear_compressibilities_along_x_y_z_per_TPa": [5.37, 5.37, 5.37], "longitudinal_sound_speed_km_per_s": 5.15, "transverse_sound_speed_km_per_s": 2.62, "mean_sound_speed_km_per_s": 2.94, "debye_temperature_K": 327, "minimum_lattice_thermal_conductivity_W_per_m_K": 0.81}, "ground_state": {"method": "r²SCAN", "program": "dft", "energy_above_hull_meV_per_atom": 26, "magnetic_order": "none"}, "notes_on_the_results": {"notes": ["The crystal is so anisotropic that its polycrystal's shear modulus, and what follows from that, is only a rough guide.", "The remaining notes are on the crystal's structure and ground state.", "Another structure of this formula, one from our own calculations in space group P4_2/m, lies 20 meV per atom below the crystal."]}, "run_times": {"this_property": ["r²SCAN relaxation in a fixed cell for the elastic constants, 2 runs (8 atoms, 5×5×5 k-mesh, 3 steps): 15 to 16 s each on 4 vCPUs (AMD EPYC)."]}}